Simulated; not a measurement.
{"formula": "Hf4MoIr3", "space_group": "I4/mmm", "property": "plasma frequency and Fermi velocity", "method": {"name": "r²SCAN", "program": "The DFT code and BoltzTraP2 26.3.1", "known_error": "In our tests on 28 metals, its plasma frequencies missed the measured ones by 13% in the median and were mostly too high, most of all in the magnets Fe and FeSn, at 1.7 and 2.6 times the measured."}, "notes": ["BoltzTraP2 interpolated the bands from 851 irreducible k-points. The sums over the Fermi surface are at 300 K, without spin–orbit coupling. The plasma frequency is Drude's, unscreened. All electrons are taken to have one mean free path λ, which isn't calculated. Correlations that make electrons heavier are left out."], "values": {"plasma_frequency_eV": 4.38, "rms_fermi_velocity_1e5_m_per_s": 6.09, "resistivity_times_mean_free_path_1e-16_ohm_m2": 16.2, "lowest_plasma_frequency_eV": 3.1, "highest_plasma_frequency_eV": 4.89, "resistivity_times_mean_free_path_along_best_axis_1e-16_ohm_m2": 13.1, "resistivity_times_mean_free_path_along_worst_axis_1e-16_ohm_m2": 30.8}, "structure": {"cell": {"a": 4.656, "c": 12.85}, "sites": [["Hf", "8g", 0, 0.5, 0.125], ["Mo", "2a", 0, 0, 0], ["Ir", "2b", 0, 0, 0.5], ["Ir", "4e", 0, 0, 0.2509]], "relaxed_in": "r²SCAN", "starting_structure": "a calculated one from the Alexandria database"}, "ground_state": {"method": "r²SCAN", "program": "dft", "energy_above_hull_meV_per_atom": 3, "magnetic_order": "none"}, "notes_on_the_results": {"notes": ["The plasma frequency is 4.89 eV in the ab plane and 3.10 along c, with a root mean square of 4.38. On their own k-mesh, these sums have 0.34 states per eV and atom at the Fermi level.", "The resistivity times λ is 13.1 × 10⁻¹⁶ Ω m² in the ab plane and 30.8 along c, with a harmonic mean of 16.2."]}, "run_times": {"this_property": ["r²SCAN single point with band energies, 2 runs (8 atoms, 400 k-points): 21 s (bands at 60 k-points) and 27 s (bands at 153 k-points) on 4 vCPUs (AMD EPYC).", "r²SCAN single point with band energies, 5 runs (8 atoms, 400 k-points): from 13 s (bands at 320 k-points) to 20 s (bands at 851 k-points) on 16 vCPUs (AMD EPYC), summing to 79 s.", "BoltzTraP2, band interpolation and Boltzmann transport, 4 runs (8 atoms, 6 bands): from 6 s (60 irreducible k-points) to 12 s (851 irreducible k-points) on 4 vCPUs (AMD EPYC), summing to 32 s.", "Together these used 26 vCPU-minutes."]}}